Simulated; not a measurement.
{"formula": "BaWS4", "space_group": "I4_1/a", "property": "effective masses", "method": {"name": "r²SCAN+rVV10 without spin–orbit coupling or phonons, as the bare bands' conductivity masses, averaged over each edge's carriers at 300 K", "program": "The DFT code and BoltzTraP2 26.3.1", "known_error": "In our tests against HSE06 with spin–orbit coupling, r²SCAN's mean masses were 8% off for the electrons of 12 semiconductors and 13% off for the holes of nine, which were mostly too light."}, "notes": ["A carrier's mass is the harmonic mean over directions.", "The distance to the next band is the least at one k-point, among the states within 0.1 eV of the edge.", "Coordinates of k are in the reciprocal axes of the conventional cell.", "The remaining notes are on the crystal's structure and ground state.", "The gap in r²SCAN+rVV10 is typically 20 to 30% too narrow, by our tests."], "structure": {"origin_choice": 2, "cell": {"a": 6.47, "c": 16.149}, "sites": [["Ba", "4a", 0, 0.25, 0.125], ["W", "4b", 0, 0.25, 0.625], ["S", "16f", 0.1123, 0.0042, 0.2975]], "relaxed_in": "r²SCAN+rVV10", "starting_structure": "a calculated one from the Open Quantum Materials Database"}, "values": {"electron_mass_mₑ": 1.7, "electron_masses_by_direction_mₑ": {"in the ab plane": 1.4, "along c": 2.8}, "electron_density_of_states_mass_mₑ": 3.1, "effective_density_of_conduction_states_at_300_K_per_cm3": 1.4e+20, "conduction_bottom_at": "Γ", "distance_to_the_next_conduction_band_eV": 0.0, "hole_mass_mₑ": 1.7, "hole_masses_by_direction_mₑ": {"in the ab plane": 1.5, "along c": 2.1}, "hole_density_of_states_mass_mₑ": 3.8, "effective_density_of_valence_states_at_300_K_per_cm3": 1.8e+20, "valence_top_at": "near k = (0.1, 0.19, 0)", "distance_to_the_next_valence_band_eV": 0.0}, "ground_state": {"method": "r²SCAN+rVV10", "program": "dft", "energy_above_hull_meV_per_atom": 102, "magnetic_order": "none"}, "notes_on_the_results": {"notes": ["Two bands meet at the conduction bottom, to within 5 meV."]}, "run_times": {"this_property": ["r²SCAN+rVV10 single point with band energies, 2 runs (12 atoms, 32 k-points): 8 s (bands at 26 k-points) and 9 s (bands at 1 k-point) on 4 vCPUs.", "r²SCAN+rVV10 single point with band energies, 5 runs (12 atoms, 32 k-points): from 9 s (bands at 181 k-points) to 17 s (bands at 320 k-points) on 16 vCPUs, summing to 68 s.", "BoltzTraP2, band interpolation and Boltzmann transport (12 atoms, 8 bands, 613 irreducible k-points): 15 s on 4 vCPUs (AMD EPYC).", "Together these used 20 vCPU-minutes."]}}